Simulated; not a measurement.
{"formula": "CdAl4As4Se", "space_group": "R3m", "property": "point defect", "of": {"defect": "C on As's site", "site": ["As", "3a", 0, 0, 0.8473]}, "method": {"name": "r²SCAN supercell at one k-point, searched from several starting structures in PBEsol, corrected for its size, and set against HSE06's band edges", "program": "VASP 6.6.1, with our DFT code for the band edges and the permittivity, and pydefect 0.10.1 for the correction", "known_error": "Twenty-four acceptors' levels were 0.26 eV from measured ones on average, and mostly too deep; formation energies were 0.5 eV off for Schottky and Frenkel pairs, nearly all in halides, and a like calculation of neutral oxygen vacancies was 0.8 eV off."}, "notes": ["Only the nearest neighbours are listed, so longer bonds may be left out.", "The remaining notes are on the crystal's structure and ground state.", "The gap in r²SCAN is typically 20 to 30% too narrow, by our tests."], "values": {"host_band_gap_eV": 2.24, "stable_charges": [0, -1], "transition_levels": [{"charges": "0/-1", "above_valence_band_eV": 0.09, "below_conduction_band_eV": 2.15, "kind": "shallow acceptor"}], "formation_energy_with_fermi_level_at_valence_band_top_eV": {"0": 2.22, "-1": 2.31}, "formation_energy_with_fermi_level_in_mid_gap_eV": 1.19, "growth_for_these_energies": {"favours_the_defect": "most", "chemical_potentials_from_elements_at_0_K_eV": {"C": 0.0, "As": -0.87}, "in_equilibrium_with": ["the phases into which the crystal would decompose, in its place", "elemental C", "solid AlAs from the Materials Project", "solid Al₄C₃ from the Materials Project"]}}, "structure": {"cell": {"a": 4.05, "c": 50.354}, "sites": [["Cd", "3a", 0, 0, 0], ["Al", "3a", 0, 0, 0.1964], ["Al", "3a", 0, 0, 0.4], ["Al", "3a", 0, 0, 0.5944], ["Al", "3a", 0, 0, 0.7982], ["As", "3a", 0, 0, 0.0512], ["As", "3a", 0, 0, 0.2455], ["As", "3a", 0, 0, 0.4491], ["As", "3a", 0, 0, 0.8473], ["Se", "3a", 0, 0, 0.642]], "relaxed_in": "r²SCAN", "starting_structure": "a calculated one, made by putting other elements into a structure from the Materials Project or the Crystallography Open Database and relaxing it with the learned potential PET-OMat"}, "ground_state": {"method": "r²SCAN", "program": "our DFT code", "energy_above_hull_meV_per_atom": 11, "magnetic_order": "none"}, "notes_on_the_results": {"notes": ["Charges from +1 to −1 were calculated, in a supercell of 70 atoms whose images lie 10.7 Å apart. There, at one mean-value k-point, away from Γ, VASP relaxed ten defect structures with PBEsol, and then, with r²SCAN, the best at each charge that the defect held. A relaxation stops, often at its first step in the second functional, once it is predicted to gain under 4 meV more in the first or 8 meV in the second, and that gain is counted. One that runs out of steps may have up to 50 meV left. The size correction (after Kumagai and Oba) uses a static permittivity of 10.2 to 10.5 by axis. Of three sites it is on the one that is lowest at a charge of −1, by 0.11 and 0.49 eV in PBEsol. Its other charges were started only there, and on another site its levels may differ. Of the four sites that As has, only three were calculated.", "Aligned by the mean electrostatic potential, HSE06's valence-band top lies 0.24 eV below r²SCAN's, and its conduction-band bottom 0.07 eV above r²SCAN's, whose gap is 1.93 eV with the supercell's settings. Unless it is said below, a deep level stays put while those edges move, so its depth changes by that edge's shift.", "The level (0/−1) is shallow: no deeper state of its hole was found by a search that began in PBEsol, and a hydrogen-like model with a calculated band mass of 0.67 free-electron masses binds it by roughly 0.086 eV.", "At a charge of −1, it has 4 Al at 2.03 Å, where As had 4 Al at 2.47 Å.", "These energies put the crystal 11 meV per atom above its competing phases of other formulas, which is within the functional's error, so it is taken as level with them, which narrows the chemical potentials' range or fixes them."]}, "run_times": {"this_property": ["Our DFT code, r²SCAN single point (10 atoms, 49 k-points): 10 s on 4 vCPUs (AMD EPYC).", "Our DFT code, HSE06 single point with band energies (10 atoms, 49 k-points, bands at 1 k-point): 46 s on 16 vCPUs (AMD EPYC).", "Our DFT code, r²SCAN single point with band energies (10 atoms, 100 k-points, bands at 4 k-points): 12 s on 4 vCPUs (AMD EPYC).", "Our DFT code, r²SCAN DFPT Γ-point phonons, permittivity and Born charges with their ground state (10 atoms, 100 k-points, 675-point k-mesh for the density and further k-points of its own for the field's response): 54 s on 16 vCPUs (AMD EPYC).", "pydefect, finite-size charge corrections, 9 runs: 2 to 3 s each on 4 vCPUs (AMD EPYC), summing to 19 s.", "Its runs, timed or not, include those on the perfect crystal, and any on an element, but not those behind its hull of competing phases."]}}